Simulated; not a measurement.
{"formula": "CdGeO3", "space_group": "C2/c", "property": "Bader charges", "method": {"name": "r²SCAN, with Bader's analysis of the density", "program": "our DFT code", "known_error": "In our tests on over 100 crystals, our DFT code's and VASP's mean charges of an element differed by 0.01 e in the median, and by about 0.3 e at most, in perchlorates, where our DFT code's match a calculation with all the electrons."}, "notes": ["A Bader charge is not an oxidation state: in a salt it's usually smaller, and in an alloy it also counts how the atoms share the space.", "Our own script averages the atoms' charges, and gives any maximum of the density on a bond between two like atoms of a non-metal or metalloid to those atoms.", "The remaining notes are on the crystal's structure and ground state.", "The gap of an oxide of Zn, Cd, In or tetravalent Sn in r²SCAN is often half the real one."], "values": {"mean_charges_e": {"Cd": 1.38, "Ge": 2.45, "O": -1.28}, "mean_basin_volumes_Å3": {"Cd": 14.2, "Ge": 8.1, "O": 14.3}}, "structure": {"cell": {"a": 10.214, "b": 9.682, "c": 5.389, "beta": 102.13}, "sites": [["Cd", "4e", 0, 0.0959, 0.25], ["Cd", "4e", 0, 0.7114, 0.25], ["Ge", "8f", 0.2045, 0.4107, 0.2758], ["O", "8f", 0.1217, 0.0934, 0.653], ["O", "8f", 0.1244, 0.2672, 0.1303], ["O", "8f", 0.1472, 0.4468, 0.5637]], "relaxed_in": "r²SCAN", "starting_structure": "a measured one from the Crystallography Open Database"}, "ground_state": {"method": "r²SCAN", "program": "our DFT code", "energy_above_hull_meV_per_atom": 5, "magnetic_order": "none"}, "run_times": {"this_property": ["Our DFT code, r²SCAN single point with Bader charges (20 atoms, 144 k-points): 12 s on 16 vCPUs (AMD EPYC)."]}}